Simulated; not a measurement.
{"formula": "CaMnO2", "space_group": "P2_1/m", "property": "magnetic ground state among collinear orders", "method": {"name": "r²SCAN+U (U = 1.7 eV on Mn)", "program": "dft", "known_error": "On oxides and halides with a U in our tests, it told rightly whether a magnet has a net moment or is an antiferromagnet in 158 of 184, missed measured ordered moments by 0.3 μB on average, and gave an order to 10 of 11 that really have none. Its competing phases and elements may have used any of our builds. Put on one zero, their energies agreed within 0.13 meV per atom in nine of ten, but about one magnetic run in fifty ended in another state."}, "notes": ["The moments are spins alone, and a site's is that within a sphere whose radius is about 0.4 of its atom's shortest bond.", "A label such as Mn1 counts that element's sites, in the structure's order.", "In our tests on oxides of divalent Mn or Ni, the gap in r²SCAN with a U was mostly too narrow, by up to 1.8 eV."], "caution": "Some of these results are doubtful; see the notes after them.", "structure": {"cell": {"a": 7.972, "b": 3.284, "c": 8.003, "beta": 109.94}, "sites": [["Ca", "2e", 0.0648, 0.25, 0.1868], ["Ca", "2e", 0.8017, 0.25, 0.4297], ["Mn", "2e", 0.3197, 0.25, 0.9443], ["Mn", "2e", 0.5633, 0.25, 0.6886], ["O", "2e", 0.0678, 0.25, 0.6932], ["O", "2e", 0.3255, 0.25, 0.4388], ["O", "2e", 0.5536, 0.25, 0.1794], ["O", "2e", 0.8005, 0.25, 0.936]], "relaxed_in": "r²SCAN+U (U = 1.7 eV on Mn)", "starting_structure": "a calculated one from the Materials Project"}, "values": {"magnetic_order": "antiferromagnetic", "kind_of_order_is_decided_in_this_method": true, "net_moment_μB_per_formula_unit": 0.0, "site_moments_μB": {"Mn1": [4.21, -4.21], "Mn2": [4.27, -4.27], "O3": [0.03, -0.03], "O4": [0.03, -0.03]}, "list_of_orders": [{"order": "the ground state's order (spins opposed in half of the Mn1–Mn1 pairs at 3.18 Å, half of the Mn1–Mn2 pairs at 3.23 Å, none at 3.26 Å, all at 4.63 Å, none at 5.62 Å, 1/3 at 5.66 Å and half at 5.69 Å)", "energy_meV_per_magnetic_atom": -21}, {"order": "spins opposed in half of the Mn1–Mn1 pairs at 3.18 Å, half of the Mn1–Mn2 pairs at 3.23 Å, none at 3.26 Å, all at 4.63 Å, none at 5.62 Å, 2/3 at 5.66 Å and half at 5.69 Å", "energy_meV_per_magnetic_atom": -21}, {"order": "spins opposed in half of the Mn1–Mn1 pairs at 3.18 Å, half of the Mn1–Mn2 pairs at 3.23 Å, none at 3.26 Å, all at 4.63 Å, all at 5.62 Å, 1/3 at 5.66 Å and half at 5.69 Å", "energy_meV_per_magnetic_atom": -21}, {"order": "parallel spins", "energy_meV_per_magnetic_atom": 0}]}, "ground_state": {"method": "r²SCAN+U", "program": "dft", "energy_above_hull_meV_per_atom": 23}, "notes_on_the_results": {"notes": ["By their coarse meshes of k-points, the list's energies can be several meV off.", "Spins are opposed in half of the Mn1–Mn1 pairs at 3.16 Å and in half of the Mn1–Mn2 pairs at 3.21 Å. The spins form (010) layers 1.6 Å apart, two up and two down. The pairs that O bridges at over 140° are Mn–O–Mn at 4.63 Å (178°), all opposed.", "This is the lowest state found from 26 collinear starts. The list's distances and energies, per Mn, are from rougher runs with fewer k-points, on the structure relaxed from parallel spins. With the two compared states relaxed and with the full k-points, this state lies 23 meV per Mn below parallel spins. The list leaves out further states, from −21 up.", "In its magnetic order, a distortion shifts atoms by up to 0.03 Å, which is averaged out in the structure that is given. Before that averaging, Mn1 has 6 O at 2.15 to 2.33 Å."]}}